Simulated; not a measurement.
{"title": "2 Sb (top layer) → Sb₂(g) + a dimer vacancy, at the two atoms of one dimer (bare Sb and bare Sb) on Ge(001)-2×1", "sort": "desorption of a group V dimer", "process": "epitaxy on Ge from the vapour, or its doping, pretreatment or contamination", "equation": "2 Sb (top layer) → Sb₂(g) + a dimer vacancy", "surface": "Ge(001)-2×1: rows of dimers, eight to a cell. It is clean. The site is the two atoms of one dimer (Sb and Sb), which are bare.", "series": [{"series": "desorption of a group V dimer, as the crystal changes (reaction: 2 Sb (top layer) → Sb₂(g) + a dimer vacancy; face: (001)-2×1; cover of the other sites: none; at the two atoms of one dimer (bare Sb and bare Sb))", "what_changes": "the crystal", "here": "Ge"}, {"series": "desorption of a group V dimer, as the top layers change (reaction: 2 Sb (top layer) → Sb₂(g) + a dimer vacancy; crystal: Ge; face: (001)-2×1; cover of the other sites: none; at the two atoms of one dimer (bare Sb and bare Sb))", "what_changes": "the top layers", "here": "the crystal's own"}, {"series": "desorption of a group V dimer, as the reaction changes (crystal: Ge; face: (001)-2×1; cover of the other sites: none; site: the two atoms of one dimer)", "what_changes": "the reaction", "here": "2 Sb (top layer) → Sb₂(g) + a dimer vacancy, at the two atoms of one dimer (bare Sb and bare Sb)"}], "method": {"slab": "The slab has 7 atomic layers, and was built at the bulk's r²SCAN+rVV10 lattice constants. Its lowest two layers are held, as is the underside's ending of H. The top's reconstruction and cover were chosen, and weren't tested against others. For this record DFT relaxed all but the 64 held atoms of the slab's 144 (Ge₁₁₀Sb₂H₃₂), in a periodic cell of 16.00 by 16.00 Å at 90° (2.56 nm²) that is 25 Å high.", "dft": "Plane-wave PAW DFT in our DFT code, with a cutoff of 510 eV (around which the plane waves fade out), the single k-point (0.25, 0.25), Gaussian smearing of 0.02 eV and a dipole correction. Each gas is one molecule in a box, at the same cutoff. Structures were converged on r²SCAN+rVV10's own forces, to 0.03 eV/Å unless a doubt says otherwise, by our optimiser, in which a learned potential only chooses the next point. Each energy is then a single point with a search for lower electronic states, magnetic ones included. The values in HSE06-D3(BJ), rev-vdW-DF2 and RPBE are such single points on r²SCAN+rVV10's structures, and not those methods' own minima or saddles. RPBE has no dispersion term, so can put a state that dispersion binds, as it does a large adsorbed molecule, far too high.", "search": "Paths were searched with the potential PET-MAD (PET-MAD-S 1.6, learned from r²SCAN without spin), with D3(BJ) added. From 1 choice of reacting atoms it relaxed 240 poses with the bonds half made, tried to climb from 1 of them to saddles, and drove the bonds from 30 other starts, and found 26 paths, repeats included. One of the lowest paths was then tried in DFT. A path, or another reaction altogether, may exist.", "zero_point_terms": "They are harmonic, from the vibrations of 16 atoms at and around the reacting bonds, with all the others held. Each is for r²SCAN+rVV10's own states, and needn't suit a method whose value is between others."}, "known_errors": ["This sort of step hasn't been checked against measurements. Where 17 of our saddles' energies from the gas were set against experiments, mostly for small molecules on silicon and metals, r²SCAN+rVV10 was off by 0.38 eV on average (70% of their mean size), and too low in 16. On the same structures the error was 0.30 eV (55%) in rev-vdW-DF2, 0.28 eV (51%) in RPBE.", "In 94 random steps of this kind, a second search with two to four times the tries found a path more than 0.1 eV lower, or one with no barrier, in 6, where barriers averaged 1.0 eV. Six slower ones hadn't ended, and neither search can find a mechanism that wasn't among its routes.", "On our structures, mostly of non-metals, VASP's single points repeated 133 of r²SCAN+rVV10's barriers to 0.008 eV on average (1% of their mean size), and 159 reaction energies to 0.012 eV (1%). A finer k-mesh moved such values by under 0.01 eV on average (under 1%), and by 0.17 eV at most.", "Energies are electronic ones, extrapolated to no smearing, with no zero-point, thermal or entropy terms and no spin–orbit coupling. They hold for this slab and coverage, and the slab's size wasn't varied for this case."], "reacting_bonds": {"where_the_product's_search_began": "the two atoms leave together", "bonds_to_break": ["Sb11–Ge23", "Sb11–Ge27", "Sb12–Ge28", "Sb12–Ge24"]}, "outcome": "No path for this step was found, so the barrier is unknown. One search ended thus: “What was to leave only moved into another bond.” The product is the lowest that a separate search with the potential found, relaxed by DFT.", "values": [{"quantity": "barrier", "definition": "No path was found.", "eV": null}, {"quantity": "reaction energy", "definition": "The energy of the products apart less that of the surface before the step. It's negative where the step releases energy. The surface after is the lowest of 3 relaxed forms.", "eV": {"r²SCAN+rVV10": 5.36, "HSE06-D3(BJ)": 5.92, "rev-vdW-DF2": 4.27, "RPBE": 3.35}, "agreement": "The slab's 3 methods with dispersion agree on the sign, and span 1.65 eV, or 31% of r²SCAN+rVV10's value. RPBE, without dispersion, has the same sign as r²SCAN+rVV10.", "zero_point_term_to_add_eV": {"r²SCAN+rVV10": -0.08}}], "notes": ["HSE06-D3(BJ)'s values are less sure, since the program warned of the surface after the step (gap may close)."], "states": {"about": "All of these are r²SCAN+rVV10's, unless a key names another method. An atom's number is its place in the cell, and a bonded neighbour is any atom within about 1.3 times the sum of the covalent radii, which at a saddle can be a mere contact. Energies count from the surface before the step, with any arriving gas far away. Bader's charges are left out where their basins were doubtful, and on a slab with covalent bonds between like atoms, where their signs can mislead. Löwdin's are on another scale, and are too positive by the electrons that their orbitals miss, as their mean shows. A slab's gap and edges are those of the whole thin slab at its k-points, surface states and underside included, so they aren't the material's own. Those points omit Γ, so they can overstate even the slab's gap, and serve only to compare states. Where a molecule has no bound empty level, its LUMO is a state of its box. The dipole is the whole cell's, and is positive where its positive end is on top.", "in_order": [{"state": "the surface before the step", "is": "a minimum", "energy_eV": 0.0, "lengths_Å": {"Sb11–Ge23": 2.66, "Sb11–Ge27": 2.66, "Sb12–Ge28": 2.67, "Sb12–Ge24": 2.67}, "bonded_neighbours_Å": {"Sb11": "Ge23 2.66, Ge27 2.66, Sb12 2.93", "Sb12": "Ge28 2.67, Ge24 2.67, Sb11 2.93", "Ge23": "Ge7 2.45, Ge39 2.47, Ge38 2.48, Sb11 2.66", "Ge24": "Ge39 2.43, Ge40 2.48, Ge8 2.53, Sb12 2.67", "Ge27": "Ge15 2.45, Ge43 2.47, Ge42 2.48, Sb11 2.66", "Ge28": "Ge43 2.43, Ge44 2.48, Ge16 2.52, Sb12 2.67"}, "loewdin_charges_e": {"Sb11": 0.14, "Sb12": 0.11, "Ge23": -0.04, "Ge24": -0.01, "Ge27": -0.04, "Ge28": -0.01, "mean of all atoms": 0.03}, "gap_eV": {"r²SCAN+rVV10": 0.73, "HSE06-D3(BJ)": 1.09}, "band_edges_from_the_vacuum_eV": {"r²SCAN+rVV10": {"highest_filled": -5.14, "lowest_empty": -4.41}, "HSE06-D3(BJ)": {"highest_filled": -5.25, "lowest_empty": -4.16}}, "dipole_e_Å": -0.13}, {"state": "the surface after the step", "is": "a minimum", "bonded_neighbours_Å": {"Ge23": "Ge38 2.49, Ge39 2.51, Ge7 2.51, Ge27 3.02", "Ge24": "Ge39 2.48, Ge40 2.49, Ge8 2.66", "Ge27": "Ge42 2.49, Ge15 2.51, Ge43 2.51, Ge23 3.02", "Ge28": "Ge43 2.48, Ge44 2.49, Ge16 2.66"}, "loewdin_charges_e": {"Ge23": 0.0, "Ge24": 0.02, "Ge27": 0.0, "Ge28": 0.01, "mean of all atoms": 0.03}, "gap_eV": {"r²SCAN+rVV10": 0.38, "HSE06-D3(BJ)": 0.62}, "band_edges_from_the_vacuum_eV": {"r²SCAN+rVV10": {"highest_filled": -5.05, "lowest_empty": -4.67}, "HSE06-D3(BJ)": {"highest_filled": -5.12, "lowest_empty": -4.5}}, "dipole_e_Å": -0.13, "other_bonds_since_the_reactants": "Ge23–Ge27 formed"}, {"state": "the leaving gas", "is": "a molecule of Sb₂", "bonded_neighbours_Å": {"Sb11": "Sb12 2.48", "Sb12": "Sb11 2.48"}, "loewdin_charges_e": {"Sb11": 0.05, "Sb12": 0.05, "mean of all atoms": 0.05}, "homo_lumo_gap_eV": {"r²SCAN+rVV10": 2.58, "HSE06-D3(BJ)": 3.0}}]}, "structures": {"about": "Positions in Å of the reacting groups and the atoms that hold them, with the vacuum along +z. The slab is periodic in its plane, so two bonded atoms may be printed a cell apart. The minima and saddles are r²SCAN+rVV10's.", "the surface before the step": "Ge7 9.05 3.94 14.92; Ge8 11.43 4.01 15.71; Sb11 8.61 8.00 15.78; Sb12 11.54 8.00 15.73; Ge15 9.05 12.06 14.92; Ge16 11.43 11.99 15.71; Ge23 8.12 6.03 14.05; Ge24 11.88 5.91 14.11; Ge27 8.12 9.97 14.05; Ge28 11.88 10.09 14.11; Ge38 5.99 6.00 12.78; Ge39 10.05 6.02 12.52; Ge40 13.99 6.00 12.80; Ge42 5.99 10.00 12.78; Ge43 10.04 9.98 12.51; Ge44 13.99 10.00 12.80", "the surface after the step": "Ge7 9.01 4.32 14.88; Ge8 11.38 4.36 15.67; Ge15 9.01 11.67 14.88; Ge16 11.39 11.63 15.69; Ge23 8.05 6.49 14.06; Ge24 11.93 6.47 14.13; Ge27 8.04 9.50 14.06; Ge28 11.92 9.54 14.14; Ge38 5.98 6.05 12.75; Ge39 10.03 6.13 12.57; Ge40 13.98 6.05 12.78; Ge42 5.97 9.95 12.75; Ge43 10.03 9.88 12.58; Ge44 13.97 9.94 12.78"}, "run_times": ["relaxations with the learned potential PET-MAD and D3(BJ) (144 atoms): 74 s on 8 vCPUs (AMD EPYC).", "r²SCAN+rVV10 relaxation in our DFT code, with the learned potential PET-MAD choosing the steps, 5 runs (142 to 144 atoms): 133 to 492 s each on 16 vCPUs (AMD EPYC, Intel Xeon).", "r²SCAN+rVV10 single point in our DFT code, with a search for lower electronic states, 6 runs (142 to 144 atoms): 259 to 1,728 s each on 16 vCPUs (AMD EPYC, Intel Xeon).", "search for the step's paths with the learned potential PET-MAD and D3(BJ), 2 runs (144 atoms): 1,476 to 3,022 s each on 16 vCPUs (AMD EPYC, Intel Xeon).", "r²SCAN+rVV10 search for saddles and their ends in our DFT code, with the learned potential PET-MAD choosing the steps, 2 runs (144 atoms): 9,522 to 11,731 s each on 16 vCPUs (AMD EPYC).", "search for the lowest product with the learned potential PET-MAD and D3(BJ) (144 atoms): 211 s on 16 vCPUs (AMD EPYC).", "r²SCAN+rVV10 relaxation of a molecule in our DFT code, with the learned potential PET-MAD choosing the steps (2 atoms): 26 s on 8 vCPUs (AMD EPYC).", "r²SCAN+rVV10 single point of a molecule in our DFT code, with a search for lower electronic states (2 atoms): 53 s on 8 vCPUs (Intel Xeon).", "rev-vdW-DF2 single point of a molecule in our DFT code, with a search for lower electronic states (2 atoms): 16 s on 8 vCPUs (Intel Xeon).", "RPBE single point of a molecule in our DFT code, with a search for lower electronic states (2 atoms): 9 s on 8 vCPUs (Intel Xeon).", "HSE06-D3(BJ) single point of a molecule in our DFT code, with a search for lower electronic states (2 atoms): 17 s on 8 vCPUs (Intel Xeon).", "rev-vdW-DF2 single point in our DFT code, with a search for lower electronic states, 2 runs (142 to 144 atoms): 140 to 189 s each on 16 vCPUs (AMD EPYC).", "RPBE single point in our DFT code, with a search for lower electronic states, 2 runs (142 to 144 atoms): 180 to 205 s each on 16 vCPUs (AMD EPYC).", "HSE06-D3(BJ) single point in our DFT code, with a search for lower electronic states, 2 runs (142 to 144 atoms): 34 to 35 s each on one H200.", "r²SCAN+rVV10 force constants by finite differences in our DFT code, 2 runs (142 to 144 atoms): 2,991 to 3,680 s each on 16 vCPUs (AMD EPYC).", "r²SCAN+rVV10 force constants by finite differences in our DFT code (2 atoms): 28 s on 8 vCPUs (Intel Xeon)."]}